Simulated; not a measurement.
{"formula": "CaMg4Zn", "space_group": "Pmma", "property": "relaxed structure and formation energy", "method": {"name": "r²SCAN", "program": "dft", "known_error": "On alloys and other crystals with few anions or none in our tests, it missed measured formation enthalpies by 0.05 eV per atom and volumes by 1.5% on average. Its competing phases and elements may have used any of our builds. Put on one zero, their energies agreed within 0.13 meV per atom in nine of ten, but about one magnetic run in fifty ended in another state."}, "notes": ["A learned potential took the relaxation's first steps, and DFT finished it. No distortion of lower symmetry was looked for, except any that an order of spins or orbitals brings, so the crystal may be unstable against one.", "The hull is built from a list of measured and predicted phases of these elements, in the same method. Most of those were relaxed by a learned potential and then loosely by DFT, which in a few left the potential's cell as it was.", "The states at the Fermi level are averaged over about 0.1 eV.", "A label such as Mg1 counts that element's sites, in the structure's order.", "The formation energy is relative to fcc Ca, hcp Mg and hcp Zn.", "Our list of phases has no other structure of this formula, so none was compared."], "structure": {"cell": {"a": 8.542, "b": 4.372, "c": 7.713}, "sites": [["Ca", "2e", 0.25, 0, 0.3933], ["Mg", "2a", 0, 0, 0], ["Mg", "2f", 0.25, 0.5, 0.0455], ["Mg", "4j", 0.062, 0.5, 0.6968], ["Zn", "2e", 0.25, 0, 0.7893]], "relaxed_in": "r²SCAN", "before_relaxation": {"source": "a calculated one from the Alexandria database", "space_group": "Pmma", "cell": {"a": 8.638, "b": 4.351, "c": 7.754}, "sites": [["Ca", "2e", 0.25, 0, 0.3928], ["Mg", "2a", 0, 0, 0], ["Mg", "2f", 0.25, 0.5, 0.0468], ["Mg", "4j", 0.0604, 0.5, 0.6947], ["Zn", "2e", 0.25, 0, 0.7885]]}}, "values": {"formation_energy_eV_per_atom": -0.104, "energy_above_hull_meV_per_atom": 12, "cohesive_energy_eV_per_atom": 1.84, "band_gap_eV": 0.0, "states_at_fermi_level_per_eV_per_atom": 0.43, "unenhanced_sommerfeld_coefficient_mJ_per_K2_per_mol_of_atoms": 1.0, "density_g_per_cm3": 2.34, "volume_Å3_per_atom": 24.01, "magnetic_order": "none", "dimensions_of_bonding": 3, "is_polar": false, "nearest_neighbours_Å": {"Mg–Zn": 2.68, "Ca–Zn": 3.05}, "neighbours": {"Ca": "1 Zn at 3.05 Å and 12 Mg at 3.46 to 3.71 Å", "Mg1": "2 Zn at 2.68 Å (180° apart), 8 Mg (4 at 3.08 and 4 at 3.24 Å) and 2 Ca at 3.71 Å [cuboctahedron]", "Mg2": "2 Zn at 2.95 Å, 8 Mg (4 at 3.08, 2 at 3.13 and 2 at 3.32 Å) and 2 Ca at 3.46 Å [distorted cuboctahedron]", "Mg3": "2 Zn at 2.80 Å (102° apart), 6 Mg at 3.13 to 3.32 Å and 4 Ca (2 at 3.52 and 2 at 3.58 Å)", "Zn": "8 Mg (2 at 2.68, 4 at 2.80 and 2 at 2.95 Å) and 1 Ca at 3.05 Å"}, "lowest_mixture_of_other_formulas": [{"formula": "CaMg2Zn", "space_group": "Cmcm", "share_of_atoms": 0.667, "formation_energy_eV_per_atom": -0.175, "structure_is_from": "OQMD"}, {"formula": "Mg", "share_of_atoms": 0.333}], "energy_above_that_mixture_meV_per_atom": 12}, "notes_on_the_results": {"notes": ["The relaxed crystal is itself among the listed phases, one from Alexandria.", "No moments survive from a start with parallel spins."]}, "run_times": {"relaxation_and_ground_state": ["The learned potential PET-MAD, first guess at the structure, which DFT may not use (12 atoms): 15 s on 4 vCPUs (AMD EPYC).", "r²SCAN single point, 3 runs (12 atoms): from 11 s (108 k-points, light settings) to 19 s (108 k-points, spin-polarised, light settings) on 4 vCPUs (AMD EPYC), summing to 48 s.", "r²SCAN single point (12 atoms, 320 k-points): 12 s on 16 vCPUs (AMD EPYC).", "r²SCAN relaxation, 2 runs (12 atoms): 19 s (144 k-points, 8 steps) and 19 s (320 k-points, 5 steps) on 16 vCPUs (AMD EPYC).", "r²SCAN single point with band energies (12 atoms, 168 k-points, bands at 158 k-points): 11 s on 16 vCPUs (AMD EPYC).", "Together these used 20 vCPU-minutes."]}}